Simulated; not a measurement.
{"formula": "CaSiN2", "space_group": "Pbca", "property": "point defect", "of": {"defect": "P on Si's site", "site": ["Si", "8c", 0.2272, 0.5163, 0.812]}, "method": {"name": "DD-RSH-CAM supercell at one k-point, with the atoms held where r²SCAN left them after a search in PBEsol, and corrected for its size", "program": "VASP 6.6.1, with our DFT code for the band gap and the permittivities, and pydefect 0.10.1 for the correction", "known_error": "Seventeen donors' levels were 0.19 eV from measured ones on average, but the six deeper than 0.1 eV were 0.4 off and the worst 1.7."}, "notes": ["Only the nearest neighbours are listed, so longer bonds may be left out.", "The remaining notes are on the crystal's structure and ground state.", "A real form can lie above another if it is made at high pressure or temperature. DFT can also misrank two forms, as r²SCAN puts rutile above anatase, and hcp Co above bcc.", "The gap in r²SCAN is typically 20 to 30% too narrow, by our tests."], "caution": "Some of these results are doubtful; see the notes after them.", "values": {"host_band_gap_eV": 5.46, "stable_charges": null, "transition_levels": [{"charges": "+1/-1", "above_valence_band_eV": 4.69, "below_conduction_band_eV": 0.76}, {"charges": "-1/-3", "above_valence_band_eV": null, "below_conduction_band_eV": null}]}, "structure": {"cell": {"a": 5.121, "b": 10.196, "c": 14.788}, "sites": [["Ca", "8c", 0.1521, 0.2257, 0.1875], ["Ca", "8c", 0.241, 0.509, 0.5651], ["Si", "8c", 0.1837, 0.23, 0.4373], ["Si", "8c", 0.2272, 0.5163, 0.812], ["N", "8c", 0.0949, 0.5232, 0.2156], ["N", "8c", 0.1486, 0.7231, 0.0354], ["N", "8c", 0.1953, 0.5732, 0.4091], ["N", "8c", 0.2234, 0.1799, 0.8382]], "relaxed_in": "r²SCAN", "starting_structure": "a measured one from the Crystallography Open Database"}, "ground_state": {"method": "r²SCAN", "program": "our DFT code", "energy_above_hull_meV_per_atom": 14, "magnetic_order": "none"}, "notes_on_the_results": {"notes": ["Charges from +1 to −3 were calculated, in a supercell of 128 atoms whose images lie 10.2 Å apart. There, at one mean-value k-point, away from Γ, VASP relaxed 21 defect structures with PBEsol, and then, with r²SCAN, the best at each charge that the defect held. A relaxation stops, often at its first step in the second functional, once it is predicted to gain under 4 meV more in the first or 8 meV in the second, and that gain is counted. One that runs out of steps may have up to 50 meV left. The size correction (after Kumagai and Oba) uses a static permittivity of 10.9 to 17.4 by axis. Of two sites it is on the one that is lowest at a charge of +1, by 0.16 eV in PBEsol. Its other charges were started only there, and on another site its levels may differ.", "VASP then ran DD-RSH-CAM on six of the defect's structures and on the perfect cell, with the atoms held. Those are the states that were stable in r²SCAN or might become so, and the hybrid hasn't tested any other charge. The valence-band top is the perfect cell's highest level, moved by r²SCAN's step from its k-point to the true top, and the gap of 5.5 eV is DD-RSH-CAM's by our DFT code. DD-RSH-CAM's share of exact exchange falls from 100% at short range to 22% at long range, which is the inverse of the crystal's electronic permittivity, and is half way between at 0.3 Å.", "The study in r²SCAN has these doubts. At a charge of −3, but for the move of the conduction-band bottom to HSE06's, electrons are bound hardly more deeply than in the perfect crystal, if at all, and may lie on the host. So that charge isn't counted. Whether a charge more negative than −1 is stable isn't known, since that turns on an energy that this method can't give. The hybrid ran only on its structures, so a level beside a charge of −3 isn't settled here either.", "As the Fermi level rises through the gap, the defect's charge seems to go from +1 to −1, then −3. (+1/−1) lies 4.69 eV above the valence-band top and 0.76 eV below the conduction-band bottom. It takes more than one electron at once (negative U), and there the charge 0 lies 0.64 eV higher by a hydrogen-like estimate. (−1/−3) isn't settled, and came out 4.76 eV above the valence-band top and 0.69 eV below the conduction-band bottom. It takes more than one electron at once (negative U), and there the charge −2 lies 0.49 eV higher.", "Counting from the valence-band top, the study from r²SCAN's energies, in HSE06's gap of 4.7 eV, has (+1/−1) at 4.04 eV; (−1/−3) at 4.25 eV. That puts (+1/−1) 0.71 eV and (−1/−3) 0.50 eV below HSE06's conduction-band bottom. Not all of that study's levels are settled.", "At a charge of +1, it has 4 N at 1.65 Å, where Si had 4 N at 1.74 Å. At a charge of −1, it has 3 N at 1.73 Å, where Si had 4 N at 1.74 Å (of which 1 N is now 2.45 Å away), and lies 0.4 Å off the site, and one N atom has moved 1.0 Å off its site. At a charge of −3, it has 2 N at 1.72 to 1.76 Å, where Si had 4 N at 1.74 Å (of which 2 N are now 2.89 to 3.47 Å away), and lies 1.5 Å off the site, and one Ca atom has moved 0.9 Å towards the defect's site.", "At a charge of −3 at least one starting structure didn't settle, or rearranged the whole cell, and is left out.", "The remaining notes are on the crystal's structure and ground state.", "The crystal lies 14 meV per atom above another structure of this formula, one from our own calculations in space group P2_12_12_1."]}, "run_times": {"this_property": ["Our DFT code, r²SCAN DFPT permittivity and Born charges with their ground state (64 atoms, 16 k-points, further k-points of its own for the field's response): 49 s on 16 vCPUs (AMD EPYC).", "Our DFT code, RPA@r²SCAN dielectric matrix at one q-point with its ground state (64 atoms, 2 k-points, 3,221 empty bands, 100 eV screening cutoff): 5.0 min on 16 vCPUs (AMD EPYC).", "Our DFT code, DD-RSH-CAM single point (64 atoms, 8 k-points): 3.9 min on 32 vCPUs (AMD EPYC).", "Our DFT code, DD-RSH-CAM's screened stand-in single point with band energies (64 atoms, 8 k-points, bands at 1 k-point): 3.9 min on 32 vCPUs (AMD EPYC).", "Our DFT code, r²SCAN single point (64 atoms, 16 k-points): 15 s on 16 vCPUs (AMD EPYC).", "Our DFT code, HSE06 single point with band energies (64 atoms, 8 k-points, bands at 1 k-point): 3.4 min on 32 vCPUs (AMD EPYC).", "Our DFT code, r²SCAN single point with band energies (64 atoms, 30 k-points, bands at 4 k-points): 25 s on 16 vCPUs (AMD EPYC).", "Our DFT code, r²SCAN DFPT Γ-point phonons, permittivity and Born charges with their ground state (64 atoms, 16 k-points, further k-points of its own for the field's response): 5.7 min on 16 vCPUs (AMD EPYC).", "pydefect, finite-size charge corrections, 37 runs: 3 to 9 s each on 4 vCPUs (AMD EPYC), summing to 2.2 min.", "Its runs, timed or not, include those on the perfect crystal, and the semilocal search for the defect's structures."]}}